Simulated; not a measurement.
{"formula": "In2Te2S", "space_group": "Imm2", "property": "band gap under pressure", "method": {"name": "r²SCAN+rVV10, from cells of slightly less and more volume with the shape and atoms relaxed, at 0 K", "program": "dft", "known_error": "In our tests of r²SCAN on nine mostly stiff crystals without moments, the gap's dE/d ln V was on average 1.0 eV from the measured one and its dE/dP 7 meV per GPa, though a soft crystal's error per GPa can be many times that."}, "notes": ["The slopes leave out spin–orbit coupling, which can change them.", "The remaining notes are on the crystal's structure and ground state.", "The gap in r²SCAN+rVV10 is typically 20 to 30% too narrow, by our tests.", "With spin–orbit coupling a gap in r²SCAN+rVV10 is usually too narrow, so it needn't be nearer the real one than the gap without."], "caution": "Some of these results are doubtful; see the notes after them.", "structure": {"cell": {"a": 4.362, "b": 12.73, "c": 5.889}, "sites": [["In", "4d", 0, 0.1507, 0], ["Te", "4d", 0, 0.3532, 0.1906], ["S", "2a", 0, 0, 0.2505]], "relaxed_in": "r²SCAN+rVV10", "starting_structure": "a calculated one, made by putting other elements into a structure from the Materials Project or the Crystallography Open Database and relaxing it with the learned potential PET-OMat"}, "values": {"gap_slope_with_pressure_meV_per_GPa": -11.8, "gap_slope_with_log_volume_eV": 0.27, "least_direct_gap_slope_with_log_volume_eV": 0.27, "hydrostatic_bulk_modulus_GPa": 23.1}, "ground_state": {"method": "r²SCAN+rVV10", "program": "dft", "energy_above_hull_meV_per_atom": 45, "band_gap_eV": 1.46, "band_gap_with_spin_orbit_eV": 1.28, "magnetic_order": "none"}, "notes_on_the_results": {"notes": ["With 2% less and more volume (steps of 0.02 in ln V), and the shape and atoms relaxed, the pressure changes by +0.50 and −0.43 GPa, which is a bulk modulus of 23.1 GPa. Each 1% of volume changes a by 0.20%, b by 0.14% and c by 0.66%.", "The r²SCAN+rVV10 gap changes by −7 meV when squeezed and by +4 meV when stretched, so dE/d ln V is 0.27 eV and dE/dP is −11.8 meV per GPa.", "The gap stays direct, so the least direct gap has nearly the same slope.", "A slope of under 1 eV in the volume is within the method's error, so even its sign is unsure."]}, "run_times": {"this_property": ["r²SCAN+rVV10 relaxation in a fixed cell, 8 runs (5 atoms, 240 k-points): from 7 s (3 steps) to 13 s (5 steps) on 16 vCPUs, summing to 76 s.", "r²SCAN+rVV10 single point with band energies, 3 runs (5 atoms): from 9 s (64 k-points, bands at 58 k-points) to 9 s (72 k-points, bands at 46 k-points) on 4 vCPUs (AMD EPYC), summing to 27 s.", "Together these used 22 vCPU-minutes."]}}